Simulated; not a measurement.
{"formula": "AgSiF5", "space_group": "C2/c", "property": "effective masses", "method": {"name": "r²SCAN without spin–orbit coupling or phonons, as the bare bands' conductivity masses, averaged over each edge's carriers at 300 K", "program": "The DFT code and BoltzTraP2 26.3.1", "known_error": "We have no test on bands as narrow as its holes', whose masses depend strongly on the functional, and whose real carriers often hop as small polarons, while in our tests the electrons' masses of 12 semiconductors were 8% off HSE06's."}, "notes": ["A carrier's mass is the harmonic mean over directions.", "The distance to the next band is the least at one k-point, among the states within 0.1 eV of the edge.", "A density-of-states mass gives the effective density of states at 300 K, and can lie under the conductivity mass where a band isn't parabolic.", "Values are capped at 50 mₑ. A heavier mass is only rough, and the interpolation's noise can make it far too light.", "Coordinates of k are in the reciprocal axes of the conventional cell.", "The remaining notes are on the crystal's structure and ground state.", "r²SCAN puts Cu's and Ag's filled d levels too high, so such a compound's gap is typically 1 to 2 eV too narrow, and can close."], "structure": {"cell": {"a": 8.419, "b": 6.61, "c": 7.034, "beta": 112.15}, "sites": [["Ag", "4e", 0, 0.4816, 0.25], ["Si", "4a", 0, 0, 0], ["F", "4e", 0, 0.053, 0.25], ["F", "8f", 0.0684, 0.2349, -0.0064], ["F", "8f", 0.1998, 0.0803, 0.6046]], "relaxed_in": "r²SCAN", "starting_structure": "a calculated one from the Alexandria database"}, "values": {"electron_mass_mₑ": 0.64, "electron_masses_by_direction_mₑ": {"along b": 0.63, "at 14° from [101]": 0.64, "at 3° from [10−1]": 0.66}, "electron_density_of_states_mass_mₑ": 0.64, "effective_density_of_conduction_states_at_300_K_per_cm3": 1.3e+19, "conduction_bottom_at": "Γ", "distance_to_the_next_conduction_band_eV": 2.82, "hole_mass_mₑ": "over 50", "hole_masses_by_direction_mₑ": {"along c": 28, "normal to the bc plane": "over 50", "along b": "over 50"}, "hole_density_of_states_mass_mₑ": 32, "effective_density_of_valence_states_at_300_K_per_cm3": 4.6e+21, "valence_top_at": "near k = (0.75, 0, −0.15)", "distance_to_the_next_valence_band_eV": 0.0}, "ground_state": {"method": "r²SCAN", "program": "dft", "energy_above_hull_meV_per_atom": 40, "magnetic_order": "none"}, "notes_on_the_results": {"notes": ["Holes, whose edge lies at a point near k = (0.75, 0, −0.15): 28.2 mₑ along c, 130 normal to the bc plane and 140 along b, with a harmonic mean of 60. Their density-of-states mass, with all bands and valleys, is 32.1 mₑ. At the edge's own wavevector, the next band lies 0.10 eV lower. Among the states within 0.1 eV of the edge, that vertical distance falls to zero."]}, "run_times": {"this_property": ["r²SCAN single point with band energies, 5 runs (14 atoms, 60 k-points): from 7 s (bands at 93 k-points) to 18 s (bands at 320 k-points) on 16 vCPUs (AMD EPYC), summing to 52 s.", "r²SCAN single point with band energies (14 atoms, 60 k-points, bands at 1 k-point): 7 s on 4 vCPUs (AMD EPYC).", "BoltzTraP2, band interpolation and Boltzmann transport (14 atoms, 6 bands, 284 irreducible k-points): 7 s on 4 vCPUs (AMD EPYC).", "Together these used 15 vCPU-minutes."]}}